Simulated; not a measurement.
{"formula": "Ba2ScGaS5", "space_group": "Cmc2_1", "property": "band gap", "method": {"name": "HSE06, without phonons or spin–orbit coupling, but for the values that name the coupling", "program": "dft", "known_error": "In our tests on 150 semiconductors to which it gave 1 to 4 eV, HSE06 missed the measured gap by 0.3 eV on average, and was up to about 1 eV too narrow in ionic ones."}, "notes": ["Coordinates of k are in the reciprocal axes of the conventional cell."], "values": {"band_gap_eV": 2.83, "gap_type": "indirect", "valence_top_at": "Γ", "conduction_bottom_at": "zone-boundary point k = (0, 1, 0)", "least_direct_gap_eV": 2.88, "least_direct_gap_at": "Γ", "band_gap_with_spin_orbit_eV": 2.8}, "structure": {"cell": {"a": 3.939, "b": 17.882, "c": 12.702}, "sites": [["Ba", "4a", 0, 0.1199, 0], ["Ba", "4a", 0, 0.1321, 0.3676], ["Sc", "4a", 0, 0.2083, 0.662], ["Ga", "4a", 0, 0.4392, 0.2514], ["S", "4a", 0, 0.0513, 0.6503], ["S", "4a", 0, 0.2945, 0.0319], ["S", "4a", 0, 0.3141, 0.304], ["S", "4a", 0, 0.3449, 0.6809], ["S", "4a", 0, 0.5002, 0.4036]], "relaxed_in": "r²SCAN+rVV10", "starting_structure": "a calculated one from the Alexandria database"}, "ground_state": {"method": "r²SCAN+rVV10", "program": "dft", "energy_above_hull_meV_per_atom": 17, "band_gap_eV": 2.19, "magnetic_order": "none"}, "notes_on_the_results": {"notes": ["The gap with spin–orbit coupling is HSE06's, less the 0.03 eV that the coupling takes from the gap in r²SCAN on this structure."]}, "run_times": {"this_property": ["HSE06 single point with band energies (18 atoms, 24 k-points, bands at 2 k-points): 30 s on 16 vCPUs (AMD EPYC).", "r²SCAN single point (18 atoms, 24 k-points): 20 s on 4 vCPUs (AMD EPYC).", "r²SCAN single point (18 atoms, 120 k-points): 16 s on 16 vCPUs (AMD EPYC).", "r²SCAN single point with band energies (18 atoms, 24 k-points, bands at 48 k-points): 17 s on 16 vCPUs (AMD EPYC).", "r²SCAN single point with band energies (18 atoms, 24 k-points, bands at 9 k-points): 26 s on 4 vCPUs (AMD EPYC).", "r²SCAN+SOC single point with band energies (18 atoms, 24 k-points, with a search for the band edges over many further k-points): 86 s on 16 vCPUs (AMD EPYC).", "Together these used 43 vCPU-minutes.", "Of these, the runs added for a study of the band edges with spin–orbit coupling (methods run: r²SCAN, r²SCAN+SOC) used 35 vCPU-minutes.", "A calculation may also rest on runs that weren't added for it."]}}